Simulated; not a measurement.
{"formula": "MnRh2Se4", "space_group": "Fd-3m", "property": "electronic permittivity and Born charges", "method": {"name": "HSE06 perturbation theory, with the ions held, on the structure from r²SCAN, in its magnetic order", "program": "dft", "known_error": "In our tests of HSE06 on 15 magnetic insulators, beside four in which it gave no value or didn't finish, the electronic permittivity was typically 6% from the measured one, and no crystal's mean error was much over 10%, except in two compounds of Eu, whose values were 20 and 51% too high."}, "notes": ["The indices and the reflectance, at normal incidence, hold well below the gap and above the vibrations, and the polarisability is by Clausius and Mossotti's relation.", "Tensors have x along a and y in the plane of a and b, and a Born tensor is that of the atom at its site's listed position, with a row for each direction of the field.", "The structure's stability wasn't tested in HSE06.", "The remaining notes are on the crystal's structure and ground state.", "r²SCAN can choose the wrong magnetic order, or give one to a crystal that really has none."], "caution": "Some of these results are doubtful; see the notes after them.", "values": {"electronic_permittivity": 11.7, "refractive_index": 3.42, "principal_refractive_indices": [3.417, 3.417, 3.417], "birefringence": 0.0, "reflectance_below_the_gap": 0.299, "electronic_polarisability_Å3_per_formula_unit": 27.1, "electronic_permittivity_tensor": [[11.7, 0, 0], [0, 11.7, 0], [0, 0, 11.7]], "born_charges_e": [{"site": "Mn", "mean": 1.86}, {"site": "Rh", "mean": 0.85, "tensor": [[0.85, 0.48, 0.48], [0.48, 0.85, 0.48], [0.48, 0.48, 0.85]]}, {"site": "Se", "mean": -0.89, "tensor": [[-0.89, -0.08, -0.08], [-0.08, -0.89, -0.08], [-0.08, -0.08, -0.89]]}]}, "structure": {"origin_choice": 2, "cell": {"a": 10.517}, "sites": [["Mn", "8a", 0.125, 0.125, 0.125], ["Rh", "16d", 0.5, 0.5, 0.5], ["Se", "32e", 0.2632, 0.2632, 0.2632]], "relaxed_in": "r²SCAN", "starting_structure": "a calculated one from the Alexandria database"}, "ground_state": {"method": "r²SCAN", "program": "dft", "energy_above_hull_meV_per_atom": 0, "magnetic_order": "antiferromagnetic"}, "notes_on_the_results": {"notes": ["The DFT code puts the error of ε∞ from its k-points at 0.15, or 1.3% of its mean, which is within the 5% that we allow.", "Where the gap without exact exchange is narrow or closed, as it is here, HSE06's electronic permittivity can be far off.", "The remaining notes are on the crystal's structure and ground state.", "Without a U, the gap in r²SCAN of a compound with moments on an open d shell can be several times too narrow."]}, "run_times": {"this_property": ["HSE06 single point (14 atoms, 3×3×3 k-mesh, spin-polarised): 46 s on 16 vCPUs (AMD EPYC).", "HSE06 DFPT permittivity and Born charges with their ground state (14 atoms, 3×3×3 k-mesh, 6×6×6 k-mesh for the field's response in a reduced basis, 2×2×2 k-mesh for the exact exchange in that response, spin-polarised): 19 min on 32 vCPUs (AMD EPYC).", "Together these used 10 vCPU-hours."]}}